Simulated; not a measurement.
{"formula": "SrZn2Ge2", "space_group": "I4/mmm", "property": "relaxed structure and formation energy", "method": {"name": "r²SCAN", "program": "dft", "known_error": "On alloys and other crystals with few anions or none in our tests, it missed measured formation enthalpies by 0.05 eV per atom and volumes by 1.5% on average."}, "notes": ["A learned potential took the relaxation's first steps, and DFT finished it. No distortion of lower symmetry was looked for, except any that an order of spins or orbitals brings, so the crystal may be unstable against one.", "The hull is built from a list of measured and predicted phases of these elements, in the same method. Most of those were relaxed by a learned potential and then loosely by DFT, which in a few left the potential's cell as it was.", "The states at the Fermi level are averaged over about 0.1 eV."], "values": {"formation_energy_eV_per_atom": -0.42, "energy_above_hull_meV_per_atom": 0, "cohesive_energy_eV_per_atom": 2.92, "band_gap_eV": 0.0, "states_at_fermi_level_per_eV_per_atom": 0.17, "unenhanced_sommerfeld_coefficient_mJ_per_K2_per_mol_of_atoms": 0.39, "density_g_per_cm3": 5.96, "volume_Å3_per_atom": 20.26, "magnetic_order": "none", "dimensions_of_bonding": 3, "is_polar": false, "nearest_neighbours_Å": {"Ge–Ge": 2.53, "Zn–Ge": 2.58, "Sr–Ge": 3.35}, "neighbours": {"Sr": "8 Ge at 3.35 Å and 8 Zn at 3.42 Å [2 more Ge at 3.98 Å]", "Zn": "4 Ge at 2.58 Å, 4 Zn at 3.11 Å and 4 Sr at 3.42 Å", "Ge": "1 Ge at 2.53 Å, 4 Zn at 2.58 Å and 4 Sr at 3.35 Å [1 more Sr at 3.98 Å]"}, "lowest_mixture_of_other_formulas": [{"formula": "Sr2Zn5Ge3", "space_group": "P4mm", "share_of_atoms": 0.571, "formation_energy_eV_per_atom": -0.419, "structure_is_by_analogy": true}, {"formula": "Sr3Zn4Ge4", "space_group": "Immm", "share_of_atoms": 0.314, "formation_energy_eV_per_atom": -0.53, "structure_is_from": "Alexandria"}, {"formula": "Ge", "share_of_atoms": 0.114}], "energy_above_that_mixture_meV_per_atom": -14}, "measured": ["Measured: band gap 0 eV (metallic, no gap)."], "structure": {"cell": {"a": 4.393, "c": 10.499}, "sites": [["Sr", "2a", 0, 0, 0], ["Zn", "4d", 0, 0.5, 0.25], ["Ge", "4e", 0, 0, 0.3795]], "relaxed_in": "r²SCAN", "before_relaxation": {"source": "a calculated one from the Materials Project", "space_group": "I4/mmm", "cell": {"a": 4.39, "c": 10.525}, "sites": [["Sr", "2a", 0, 0, 0], ["Zn", "4d", 0, 0.5, 0.25], ["Ge", "4e", 0, 0, 0.3796]]}}, "notes_on_the_results": {"notes": ["The formation energy is relative to fcc Sr (ferromagnetic in r²SCAN, unlike the real metal; the moments lower it by about 8 meV per atom), hcp Zn and diamond Ge.", "Another structure of this formula, one built by analogy with a form of SrZn₂Sn₂, in space group P4/nmm, lies 2 meV per atom below the crystal, which counts as a tie, and has nearly the same volume.", "The relaxed crystal is itself among the listed phases, one from the Materials Project, and the Materials Project or the COD lists a sample in its space group.", "No lower state came from starting with parallel spins.", "Its electrons could fill whole bands, but these overlap the next by at least 0.80 eV."]}, "run_times": {"relaxation_and_ground_state": ["r²SCAN single point, 5 runs (5 atoms): from 5 s (400 k-points, light settings) to 12 s (128 k-points, spin-polarised) on 4 vCPUs, summing to 40 s.", "r²SCAN relaxation (5 atoms, 400 k-points, 4 steps): 18 s on 4 vCPUs (Intel Xeon).", "r²SCAN single point with band energies (5 atoms, 512 k-points, bands at 199 k-points): 10 s on 4 vCPUs (AMD EPYC).", "Together these used 4.5 vCPU-minutes."]}}